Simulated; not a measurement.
{"formula": "Rb3MnF7", "space_group": "P4/mbm", "property": "band gap and magnetic moments under pressure", "method": {"name": "r²SCAN+U (U = 1.7 eV on Mn), from cells of slightly less and more volume with the shape and atoms relaxed, at 0 K", "program": "dft", "known_error": "In our tests of r²SCAN on nine mostly stiff crystals without moments, the gap's dE/d ln V was on average 1.0 eV from the measured one and its dE/dP 7 meV per GPa, though a soft crystal's error per GPa can be many times that, and those tests say nothing of a magnet's slopes."}, "notes": ["The remaining notes are on the crystal's structure and ground state.", "In our tests on five chlorides and bromides, the gap in r²SCAN with a U was up to 1.5 eV too narrow. We have tested no fluoride, whose gap may be several eV too narrow.", "r²SCAN+U can choose the wrong magnetic order, or give one to a crystal that really has none."], "caution": "Some of these results are doubtful; see the notes after them.", "values": {"gap_slope_with_pressure_meV_per_GPa": 5.0, "gap_slope_with_log_volume_eV": -0.15, "least_direct_gap_slope_with_log_volume_eV": -0.26, "log_moment_slope_with_log_volume": 0.04, "hydrostatic_bulk_modulus_GPa": 30.1}, "structure": {"cell": {"a": 7.989, "c": 5.881}, "sites": [["Rb", "2a", 0, 0, 0], ["Rb", "4h", 0.1897, 0.6897, 0.5], ["Mn", "2d", 0, 0.5, 0], ["F", "2b", 0, 0, 0.5], ["F", "4g", 0.1601, 0.6601, 0], ["F", "8k", 0.3881, 0.8881, 0.2207]], "relaxed_in": "r²SCAN+U (U = 1.7 eV on Mn)", "starting_structure": "a measured one from the Crystallography Open Database"}, "ground_state": {"method": "r²SCAN+U", "program": "dft", "energy_above_hull_meV_per_atom": 0, "band_gap_eV": 2.68, "magnetic_order": "ferromagnetic", "kind_of_order_is_decided_in_this_method": false}, "notes_on_the_results": {"notes": ["With 2% less and more volume (steps of 0.02 in ln V), and the shape and atoms relaxed, in the same magnetic order, the pressure changes by +0.64 and −0.57 GPa, which is a bulk modulus of 30.1 GPa. Each 1% of volume changes a by 0.39% and c by 0.21%.", "The r²SCAN+U gap changes by +4 meV when squeezed and by −2 meV when stretched, so dE/d ln V is −0.15 eV and dE/dP is 5.0 meV per GPa.", "The least direct gap changes by +5 meV when squeezed and by −6 meV when stretched, so its dE/d ln V is −0.26 eV and its dE/dP is 8.7 meV per GPa.", "The integral of the spin density's size, which is 0.30 μB per atom, changes by −0.09% when squeezed and by +0.08% when stretched, so d ln m/d ln V is 0.04. The net moment doesn't change.", "A slope of under 1 eV in the volume is within the method's error, so even its sign is unsure.", "The remaining notes are on the crystal's structure and ground state.", "The magnetic order is undecided, since the lowest states are too close to rank with confidence."]}, "run_times": {"this_property": ["r²SCAN+U relaxation in a fixed cell, 5 runs (22 atoms, 175 k-points, spin-polarised): from 20 s (1 step) to 41 s (3 steps) on 16 vCPUs (AMD EPYC), summing to 2.7 min.", "r²SCAN+U single point with band energies, 3 runs (22 atoms, 175 k-points, bands at 22 k-points, spin-polarised): 21 to 33 s each on 16 vCPUs (AMD EPYC), summing to 80 s.", "Together these used 64 vCPU-minutes."]}}